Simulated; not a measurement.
{"formula": "EuTe", "space_group": "Fm-3m", "property": "sound speeds, the Debye temperature, and rough estimates of the thermal conductivity", "method": {"name": "Christoffel's equation for sound, starting from the crystal as relaxed in LDA", "program": "dft", "run_in": "LDA", "by_quantity": ["Debye temperature, longitudinal speed of sound, transverse speed of sound: LDA, from the elastic constants"], "in_general": "The elastic constants, from strained cells in the ground state's own method, give the speeds and the Debye temperature. Cahill's model gives the conductivity of a glass, and Slack's formula a rough one for the crystal, with no scattering calculated and the anharmonicity guessed from Poisson's ratio. In our test on 51 measured crystals, with r²SCAN's elastic constants, Slack's was typically off by a factor of 2.6, either way. The ground state's own program gives the stresses. Our own scripts fit the elastic constants to them, and apply the published formulas.", "caveats": ["The ground state's runs didn't search the filling of the open d or f shell, so a state of lower energy, perhaps with a gap, may have been missed."]}, "values": {"longitudinal_sound_speed_of_a_polycrystal_in_km/s": 3.34, "shear_sound_speed_of_a_polycrystal_in_km/s": 1.98, "Debye_mean_of_the_sound_speeds_in_km/s": 2.09, "highest_sound_speed_in_any_direction_in_km/s": 4.1, "lowest_sound_speed_in_any_direction_in_km/s": 1.51, "acoustic_impedance_of_a_polycrystal_in_MRayl": 24.8, "Debye_temperature_from_the_elastic_constants_in_K": 198, "least_lattice_thermal_conductivity_at_300_K_by_Cahill's_model_in_W/(m_K)": 0.4, "lattice_thermal_conductivity_at_300_K_by_Slack's_formula_in_W/(m_K)": null}, "structure": {"cell": {"a": 6.301}, "sites": [["Eu", "4a", 0, 0, 0], ["Te", "4b", 0.5, 0.5, 0.5]], "relaxed_in": "LDA", "starting_structure": "a measured one from the Crystallography Open Database"}, "notes_on_the_results": {"notes": ["Sound, from the elastic constants by the DFT code's LDA: in a polycrystal 3.34 km/s lengthwise and 1.98 in shear, from a bulk modulus of 43.9 GPa, a shear modulus of 29.1 GPa and a density of 7.42 g/cm³. Its acoustic impedance is 24.8 MRayl.", "The three waves' speeds in km/s are 4.10, 1.51 and 1.51 along a. Over all directions they range from 1.51 to 4.10.", "Debye temperature: 198 K, from a mean speed of 2.09 km/s, which is over the single crystal's directions and weights the slowest waves most.", "Cahill's model gives 0.40 W/(m K) at 300 K for the conductivity that its lattice would have as a glass, which is roughly the least that it could have.", "In LDA it is a metal, whose electrons carry and scatter heat, so Slack's estimate is left out."]}, "run_times": {"this_calculation": ["LDA relaxation in a fixed cell for the elastic constants, 2 runs (2 atoms, 18×18×18 k-mesh, spin-polarised, 1 step): 26 to 40 s each on 16 vCPUs (Intel Xeon).", "LDA relaxation in a fixed cell for the elastic constants (2 atoms, 18×18×18 k-mesh, spin-polarised, 1 step): 11 s on 4 vCPUs (AMD EPYC).", "Together these used 18 vCPU-minutes."]}}